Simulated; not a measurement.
{"formula": "Sb3O6TeCl", "space_group": "Cm", "property": "relaxed structure and formation energy", "method": {"name": "r²SCAN+rVV10", "program": "our DFT code", "known_error": "On layered crystals in our tests, it missed measured formation enthalpies by 0.08 eV per atom and volumes by 1.9% on average. Its competing phases and elements may have used any of our builds. Put on one zero, their energies agreed within 0.13 meV per atom in nine of ten, but about one magnetic run in fifty ended in another state."}, "notes": ["A learned potential took the relaxation's first steps, and DFT finished it. No distortion of lower symmetry was looked for, except any that an order of spins or orbitals brings, so the crystal may be unstable against one.", "The values with spin–orbit coupling rest on a further run, with no atom moved. All the others leave it out. In our tests on six compounds, our DFT code and VASP differed by 0.01 eV per atom on average in the coupling's effect on the formation energy.", "The hull is built from a list of measured and predicted phases of these elements, in the same method. Most of those were relaxed by a learned potential and then loosely by DFT, which in a few left the potential's cell as it was.", "A label such as Sb1 counts that element's sites, in the structure's order.", "Our list of phases has no other structure of this formula, so none was compared.", "The relaxed crystal is itself among the listed phases, one from the Materials Project.", "The gap in r²SCAN+rVV10 is typically 20 to 30% too narrow, by our tests.", "With spin–orbit coupling a gap in r²SCAN+rVV10 is usually too narrow, so it needn't be nearer the real one than the gap without."], "structure": {"cell": {"a": 15.379, "b": 4.084, "c": 9.275, "beta": 122.29}, "sites": [["Sb", "2a", 0, 0, 0], ["Sb", "2a", -0.0011, 0, 0.3789], ["Sb", "2a", 0.3129, 0, 0.7228], ["O", "2a", 0.3757, 0, 0.5795], ["O", "2a", 0.4428, 0, 0.356], ["O", "2a", 0.4509, 0, 0.9373], ["O", "2a", 0.8545, 0, 0.3494], ["O", "2a", 0.8625, 0, 0.7777], ["O", "2a", 0.9368, 0, 0.1356], ["Te", "2a", 0.3137, 0, 0.3434], ["Cl", "2a", 0.6573, 0, 0.36]], "relaxed_in": "r²SCAN+rVV10", "before_relaxation": {"source": "a calculated one from the Materials Project", "space_group": "Cm", "cell": {"a": 15.791, "b": 4.146, "c": 9.659, "beta": 123.24}, "sites": [["Sb", "2a", 0, 0, 0], ["Sb", "2a", 0.0017, 0, 0.3691], ["Sb", "2a", 0.3181, 0, 0.7114], ["O", "2a", 0.3857, 0, 0.5798], ["O", "2a", 0.4508, 0, 0.3641], ["O", "2a", 0.4525, 0, 0.9311], ["O", "2a", 0.8585, 0, 0.3391], ["O", "2a", 0.8652, 0, 0.775], ["O", "2a", 0.9353, 0, 0.1285], ["Te", "2a", 0.3216, 0, 0.3469], ["Cl", "2a", 0.6626, 0, 0.3544]]}}, "values": {"formation_energy_eV_per_atom": -1.306, "energy_above_hull_meV_per_atom": 78, "cohesive_energy_eV_per_atom": 3.97, "band_gap_eV": 3.12, "gap_is_direct": false, "least_direct_gap_eV": 3.29, "density_g_per_cm3": 4.21, "volume_Å3_per_atom": 22.39, "magnetic_order": "none", "formation_energy_with_spin_orbit_eV_per_atom": -1.291, "band_gap_with_spin_orbit_eV": 2.96, "least_direct_gap_with_spin_orbit_eV": 3.28, "dimensions_of_bonding": 2, "is_polar": true, "nearest_neighbours_Å": {"O–Te": 1.86, "Sb–O": 1.92, "O–Cl": 3.09}, "neighbours": {"Sb1 and Sb3": "4 O at 1.96 to 2.15 Å [SbO₄, all to one side, with angles of 72 to 145°]", "Sb2": "4 O (1 at 1.92, 1 at 2.09 and 2 at 2.18 Å) and 2 Cl at 3.25 Å", "O1": "1 Te at 1.86 Å and 1 Sb at 2.02 Å (Te–O–Sb 130°)", "O2": "1 Te at 1.92 Å and 2 Sb at 2.18 Å", "O3 and O5": "3 Sb at 1.99 to 2.15 Å", "O4": "1 Sb at 2.09 Å and 2 Te at 2.13 Å", "O6": "2 Sb at 1.92 and 1.96 Å (130° apart)", "Te": "4 O (1 at 1.86, 1 at 1.92 and 2 at 2.13 Å)", "Cl": "1 O at 3.09 Å and 2 Sb at 3.25 Å"}, "shortest_distances_of_other_pairs_Å": {"Sb–Sb": 3.34, "Sb–Te": 3.37}, "lowest_mixture_of_other_formulas": [{"formula": "SbO2", "space_group": "C2/c", "share_of_atoms": 0.654, "formation_energy_eV_per_atom": -1.571, "structure_is_from": "the Materials Project"}, {"formula": "Sb(TeO3)Cl", "space_group": "Pnma", "share_of_atoms": 0.218, "formation_energy_eV_per_atom": -1.262, "structure_is_from": "the Materials Project"}, {"formula": "SbCl3", "space_group": "Pnma", "share_of_atoms": 0.073, "formation_energy_eV_per_atom": -1.099, "structure_is_from": "the Materials Project"}, {"formula": "Te", "share_of_atoms": 0.054}], "energy_above_that_mixture_meV_per_atom": 78}, "notes_on_the_results": {"notes": ["Through its 4 O, Sb1 shares edges with 2 Sb, and corners with 3 Sb (Sb–O–Sb 130 to 144°). Through its 4 O and 2 Cl, Sb2 shares edges with 2 Sb and 2 Te, and a corner with 1 Sb (Sb–O–Sb 130°). Through its 4 O, Sb3 shares edges with 2 Sb, and corners with 2 Sb (Sb–O–Sb 145°) and 1 Te. Through its 4 O, Te shares edges with 2 Sb, and corners with 1 Sb and 2 Te (Te–O–Te 147°).", "The strongest bonds, judged by their lengths, form layers, and the shortest contact between those is O–Cl at 3.09 Å.", "The formation energy is relative to rhombohedral Sb, O₂ molecules, trigonal Te and Cl₂ molecules.", "No moments survive from a start with parallel spins.", "The band gap is indirect, from Γ to a point near k = (1.08, 0.32, −0.12). The least direct gap lies at Γ. Here k is in the reciprocal axes of the conventional cell."]}, "run_times": {"relaxation_and_ground_state": ["Our DFT code, r²SCAN+rVV10 single point, 2 runs (11 atoms): 13 s (36 k-points) and 26 s (40 k-points, spin-polarised) on 4 vCPUs (Intel Xeon).", "Our DFT code, r²SCAN+rVV10 relaxation, 2 runs (11 atoms): 13 s (40 k-points, 8 steps) and 18 s (160 k-points, 2 steps) on 16 vCPUs (Intel Xeon).", "Our DFT code, r²SCAN+rVV10 single point with band energies (11 atoms, 48 k-points, bands at 89 k-points): 19 s on 16 vCPUs (Intel Xeon).", "Our DFT code, r²SCAN+rVV10 single point with band energies, 2 runs (11 atoms, 48 k-points): 22 s (bands at 13 k-points) and 22 s (bands at 15 k-points) on 4 vCPUs (Intel Xeon).", "Our DFT code, r²SCAN+rVV10+SOC single point with band energies, 2 runs (11 atoms, 36 k-points): 19 s (bands at 12 k-points) and 50 s (with a search for the band edges over many further k-points) on 16 vCPUs (Intel Xeon).", "Together these used 37 vCPU-minutes."]}}